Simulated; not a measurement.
{"formula": "BaDy2CuO5", "space_group": "Pnma", "property": "relaxed structure and ground state", "method": {"name": "BLYP", "program": "our DFT code", "in_general": "The crystal is relaxed with density functional theory in our DFT code, a plane-wave PAW code, using BLYP, a GGA functional, with spin. DFT starts from a learned potential's guess (PET-MAD or PET-OMat) where that lies near the starting structure, and from the starting structure too where the guess goes far. A few collinear magnetic orders are tried wherever a moment survives, and the relaxation keeps the starting symmetry unless such an order lowers it. All this is at 0 K, for perfectly ordered crystals, without zero-point energy, spin–orbit coupling, a Hubbard U or long-range dispersion forces.", "caveats": ["Holding 4f in the core can leave false steps in formation energy against La and Lu, which keep it in the valence. We haven't measured them in BLYP. A frozen 4f shell overstates the lanthanides' contraction. In our r²SCAN tests against measured cells, insulators' volumes were typically 2% too large with Pr or Nd and 1 to 2% too small with Dy to Tm, against 0.5% too large with Y, La or Lu.", "Our PAW files hold the 4f electrons of Dy in the core, as those of a trivalent ion, so its 4f moments and levels are left out unless a method treats that shell by name."]}, "notes": ["Dy is calculated as trivalent, with its 4f electrons held in the core, so their moment and levels are left out. Its PAW file is pslibrary's, regenerated by Quantum ESPRESSO 7.5's atomic code with an added f projector that was set by agreement with VASP.", "Holding 4f in the core can leave false steps in formation energy against La and Lu, which keep it in the valence. We haven't measured them in BLYP. A frozen 4f shell overstates the lanthanides' contraction. In our r²SCAN tests against measured cells, insulators' volumes were typically 2% too large with Pr or Nd and 1 to 2% too small with Dy to Tm, against 0.5% too large with Y, La or Lu."], "values": {"volume_Å3_per_atom": 14.61, "density_g_per_cm3": 7.65, "formation_energy_eV_per_atom": -2.801, "band_gap_eV": 0.82, "least_direct_gap_eV": 0.84, "magnetic_order_without_4f_moments": "antiferromagnetic", "net_spin_moment_without_4f_moments_μB_per_formula_unit": 0.0, "largest_atomic_spin_moment_without_4f_moments_μB": 0.53}, "structure": {"cell": {"a": 12.367, "b": 5.764, "c": 7.38}, "sites": [["Ba", "4c", 0.0949, 0.25, 0.0668], ["Dy", "4c", 0.2143, 0.25, 0.6103], ["Dy", "4c", 0.4269, 0.25, 0.895], ["Cu", "4c", 0.3384, 0.25, 0.2767], ["O", "4c", 0.4026, 0.25, 0.5859], ["O", "8d", 0.0699, 0.5056, 0.6565], ["O", "8d", 0.2289, 0.004, 0.3531]], "relaxed_in": "BLYP", "starting_structure": "a measured one from the Crystallography Open Database", "before_relaxation": {"space_group": "Pnma", "cell": {"a": 12.248, "b": 5.66, "c": 7.173}, "sites": [["Ba", "4c", 0.0955, 0.25, 0.0704], ["Dy", "4c", 0.2111, 0.25, 0.6158], ["Dy", "4c", 0.4259, 0.25, 0.8961], ["Cu", "4c", 0.3406, 0.25, 0.285], ["O", "4c", 0.4005, 0.25, 0.5683], ["O", "8d", 0.0643, 0.5044, 0.6628], ["O", "8d", 0.2338, 0.0038, 0.3352]]}}, "measured": ["Measured at an unlisted temperature: a = 12.248 Å, b = 5.660 Å and c = 7.173 Å (Kan et al., Journal of the European Ceramic Society 21, 2593, 2001; COD 1526528). The relaxed volume is 5.8% larger. In the measured cell, the relaxed fractional coordinates put every atom within 0.15 Å of its measured place."], "notes_on_the_results": {"notes": ["Relaxed BaDy₂CuO₅: space group Pnma, 36 atoms in the primitive cell, 14.61 Å³ per atom, 7.65 g/cm³", "Neighbours: Ba has 11 O at 2.63 to 3.38 Å and 2 Cu at 3.38 and 3.39 Å. Dy1 has 7 O (3 at 2.34, 2 at 2.38 and 2 at 2.42 Å). Dy2 has 7 O at 2.30 to 2.44 Å and 1 Cu at 3.02 Å. Cu has 5 O (2 at 2.01, 2 at 2.04 and 1 at 2.42 Å) and 2 Dy at 2.90 and 3.02 Å [CuO₅ square pyramid]. O1 has 2 Dy at 2.30 and 2.34 Å, 1 Cu at 2.42 Å and 3 Ba (1 at 2.63 and 2 at 2.89 Å). O2 and O3 have 1 Cu at 2.01 to 2.04 Å, 3 Dy at 2.33 to 2.44 Å and 2 Ba at 3.04 to 3.38 Å. The shortest Dy–Dy distance is 3.37 Å, Ba–Dy 3.68 Å and Ba–Ba 3.85 Å.", "DFT ends in this structure both from the starting structure and from a learned potential's guess.", "Formation energy: −2.801 eV per atom, from bcc Ba (space group Im-3m), hcp Dy (space group P6_3/mmc), fcc Cu (space group Fm-3m) and O₂ molecules.", "Magnetism: antiferromagnetic, with no net moment. Spins are opposed in half of the Cu–Cu pairs at 5.17 Å and in all at 5.76 Å. The spins form alternating (011) layers, 4.5 Å apart. The moments within atomic spheres, whose radii are about 0.4 of each atom's shortest bond and so grow with it, are Cu ±0.53, O2 ±0.09, O3 ±0.10 μB. Dy's 4f moment is left out, since its 4f electrons are held in the core.", "This is the lowest state found from 14 collinear starts. On the structure relaxed from parallel spins, rougher runs with fewer k-points give the states these energies in meV per Cu, by the share of Cu–Cu pairs that are opposed: this order (half at 5.17 Å, half at 5.93 Å, none at 6.20 Å and all at 7.38 Å), −18.0; half at 5.17 Å, half at 5.93 Å, none at 6.20 Å and none at 7.38 Å, −18.0; none at 5.17 Å, all at 5.93 Å, all at 6.20 Å and none at 7.38 Å, −14.0; half at 5.17 Å, half at 5.93 Å, half at 6.20 Å and all at 7.38 Å, −12.9; all at 5.17 Å, none at 5.93 Å, all at 6.20 Å and none at 7.38 Å, −11.6; parallel, 0. With the full k-points, and relaxed only where that promised a gain, this state lies 18.6 meV per Cu below parallel spins. Relaxing this order promised next to no gain, so its structure is the one to which the parallel start relaxed. The list leaves out further states, from −12.9 up.", "Band gap (BLYP): 0.82 eV, indirect. The least direct gap is 0.84 eV. That is in the zone of the magnetic cell, which is twice as large as the crystal's primitive cell and folds its bands."]}, "run_times": {"this_calculation": ["The learned potential PET-OMat, first guess at the structure, which DFT may not use (36 atoms): 8 s on 4 vCPUs (Intel Xeon).", "Our DFT code, BLYP single point, 10 runs (36 atoms): from 15 s (24 k-points, light settings) to 70 s (24 k-points, spin-polarised, light settings) on 4 vCPUs (AMD EPYC), summing to 7.7 min.", "Our DFT code, BLYP single point, 15 runs (spin-polarised): from 17 s (36 atoms, 24 k-points, light settings) to 91 s (72 atoms, 45 k-points) on 16 vCPUs, summing to 11 min.", "Our DFT code, BLYP relaxation, 2 runs (36 atoms, spin-polarised): 78 s (24 k-points, 8 steps) and 2.1 min (40 k-points, 10 steps) on 16 vCPUs (AMD EPYC).", "Our DFT code, BLYP single point with band energies, 3 runs (72 atoms, 45 k-points, spin-polarised): from 81 s (bands at 10 k-points) to 9.8 min (bands at 48 k-points) on 16 vCPUs, summing to 15 min.", "Together these used 8.6 vCPU-hours."]}}